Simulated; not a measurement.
{"material": "amorphous SiO₂/largely crystalline HfO₂ with an oxide layer of 75% Sn and 25% Mg", "family": "dipole layers between amorphous silica and largely crystalline hafnia", "design": {"dopant": "Sn", "codopant": "Mg", "share": 25}, "added_cations_1e14_per_cm2": {"Mg": 1.81, "Sn": 5.44}, "method": "Learned potentials made this structure. NEP89 quenched the two films, and PET-MAD relaxed them, and then, with every mass set to 25 u, melted the middle of the stack at 5000 K, held it at 3200 K for 4.5 ps, cooled it to 1400 K in 9 ps and then to 100 K, and relaxed it. r²SCAN at 500 eV (PAW, Γ point, dipole correction) then relaxed it for up to 12 steps, towards 0.12 eV/Å. Atoms tagged 0 stayed where the potentials put them, and those tagged 2 moved as one body. The undoped stacks' and crystalline oxides' values were calculated beforehand in the DFT code, with the same PAW files. A threshold shift is the vacuum step of a blank, which is the same stack with a layer of HfO₂, less this stack's.", "check_against_measurements": "This method missed its check: for six elements, differences between mean shifts were 0.32 V off, where 0.25 was allowed and predicting no change gives 0.44. That supports a large change's direction, and not its size. The other quantities are unchecked. No measured shift was compared for Sn.", "limits": "There is no silicon channel, gate metal or fixed charge, and the layer was put at the interface by hand. The potentials have no explicit long-range electrostatics. PET-MAD's energies favour large dipoles more than r²SCAN's do, so it probably exaggerates differences between layers. The slab's free faces can set its gap. The melt's height is fixed by an assumed volume for each oxide, which the added thickness mostly repeats.", "note": "This is one small glass. Its step scatters from glass to glass by 0.6 to 1.2 V, depending on the layer, so only the mean of many is a prediction. A state's shares are as the DFT code divides it among the atoms, and another division would give other shares.", "zero_of_the_shifts": "The blank only adds HfO₂ to HfO₂, which should shift nothing, yet its vacuum step lies 0.26 ± 0.05 V from that of the stack with no layer, for an unknown cause. So the zero of these shifts is unsure by about that much, and those from the blank were mostly more negative than the measured ones. This layer's mean shift is negative from the blank and positive from the stack with no layer, so the calculation doesn't show which way it moves a threshold.", "threshold_shift_of_all_cells_V": {"mean": -0.098, "standard_error": 0.077, "cells": 116, "mean_from_the_stack_with_no_layer": 0.179}, "r2SCAN": {"vacuum_step_hafnia_less_silica_eV": -3.235, "slab_gap_eV": 0.604, "highest_filled_state_shares": {"Si": 0.04, "O": 0.94, "Hf": 0.0, "Sn": 0.0, "Mg": 0.02}, "lowest_empty_state_shares": {"Si": 0.03, "O": 0.57, "Hf": 0.03, "Sn": 0.37, "Mg": 0.0}, "threshold_shift_V": 1.608, "largest_force_left_eV_per_angstrom": 0.325, "dopants": {"Mg": {"effective_coordination_number": 3.55, "oxygen_bond_angstrom": 1.956, "share_of_its_oxygens_on_Si": 1.0, "share_of_its_oxygens_on_Hf": 0.0}, "Sn": {"effective_coordination_number": 4.75, "oxygen_bond_angstrom": 2.051, "share_of_its_oxygens_on_Si": 0.52, "share_of_its_oxygens_on_Hf": 0.43}}, "Si_O_Si_bridges": 39, "oxygens_on_one_Si": 18, "O_O_bonds": 0}, "structure_from_the_learned_potentials": {"cell_angstrom": [10.5, 10.5, 29.0], "elements": "Si Si O O Si O O Si O Si Si Si O O O O Si Si O O O O Si O O O O O Si O Si O O O O O Si O Si O Si O O O O O O O O O Si O Si Si Si Si O Si O O O O O Si Si O O O O O O Si O O O O O O Hf O O O O O Hf O O Hf O Hf O O Hf O O O Hf Hf O Hf Hf O O Hf O O O O Hf Hf O Hf Hf Hf O O O O Hf O O O O O O O Hf O Hf Hf O O Hf O O O O Hf Hf Hf O Hf O O Sn O Sn O O O O Sn O Mg O Mg Sn O O O O O Sn Sn O O", "tags": "1001111011100101110100101010010110101001110001111110100011100001001110101122122121122222211111211212222112122221212111122211111121222121212111221111111111111111111111", "positions_angstrom": [[0.372, 2.935, 13.564], [10.06, 7.42, 6.405], [2.42, 7.739, 7.543], [3.804, 8.038, 9.826], [0.503, 0.067, 14.672], [0.692, 3.539, 9.568], [6.385, 4.654, 10.731], [6.4, 3.985, 6.951], [6.197, 7.097, 16.293], [3.592, 2.413, 10.896], [6.426, 1.235, 10.083], [7.18, 6.887, 6.098], [9.618, 8.591, 7.456], [6.545, 10.489, 11.113], [2.889, 2.609, 8.467], [0.845, 9.7, 10.198], [10.454, 4.287, 10.803], [7.553, 4.002, 9.832], [6.654, 5.325, 6.008], [9.959, 7.873, 11.908], [2.307, 5.9, 5.747], [6.117, 7.909, 5.368], [8.491, 0.009, 13.44], [0.992, 3.598, 6.941], [3.802, 3.953, 10.203], [8.722, 7.001, 5.539], [7.454, 4.614, 16.548], [6.251, 1.048, 8.515], [8.091, 9.01, 7.821], [8.061, 1.246, 14.509], [3.432, 8.661, 8.393], [2.392, 1.346, 10.592], [5.186, 9.462, 17.934], [0.709, 1.144, 8.388], [8.97, 4.66, 10.286], [4.889, 4.062, 7.52], [0.853, 7.078, 12.08], [2.571, 5.163, 8.222], [4.986, 8.916, 5.993], [0.861, 7.054, 13.784], [1.682, 0.281, 9.454], [2.291, 7.77, 11.853], [0.806, 8.001, 5.5], [0.138, 6.085, 7.165], [6.625, 2.439, 6.37], [3.819, 2.959, 12.416], [7.561, 2.391, 10.192], [9.062, 0.37, 12.048], [10.331, 3.306, 12.094], [9.631, 9.683, 14.354], [3.844, 7.647, 11.388], [2.778, 10.134, 8.386], [1.753, 7.895, 14.895], [1.266, 2.675, 8.276], [3.678, 4.028, 8.587], [6.469, 0.862, 6.89], [7.298, 9.35, 13.308], [7.684, 6.202, 16.267], [8.23, 6.718, 17.776], [7.447, 4.266, 8.15], [7.717, 10.283, 6.834], [4.834, 8.659, 7.599], [3.55, 8.438, 5.306], [5.944, 9.817, 12.442], [1.484, 5.181, 6.996], [7.299, 7.582, 7.584], [0.753, 5.63, 11.331], [8.129, 9.437, 9.344], [1.712, 9.526, 14.522], [5.354, 0.035, 5.965], [4.415, 6.219, 11.735], [2.321, 7.546, 5.928], [1.945, 4.584, 16.473], [7.892, 2.157, 17.677], [3.507, 4.321, 23.643], [5.952, 7.815, 23.69], [7.625, 0.908, 20.0], [6.272, 6.063, 21.878], [7.389, 0.816, 22.158], [9.826, 3.37, 14.758], [3.551, 6.06, 21.682], [0.03, 9.517, 18.139], [4.924, 0.683, 19.815], [8.806, 9.563, 21.682], [7.39, 4.314, 22.164], [8.76, 7.816, 23.639], [3.506, 0.816, 23.634], [2.14, 7.812, 22.16], [5.947, 0.811, 23.683], [8.999, 2.58, 19.538], [6.093, 0.713, 16.142], [0.254, 0.771, 16.143], [9.124, 9.537, 19.584], [2.43, 2.385, 18.106], [8.754, 0.818, 23.635], [7.751, 9.57, 18.12], [1.247, 7.863, 18.243], [10.054, 6.063, 23.267], [10.238, 7.798, 19.849], [2.141, 4.315, 22.164], [4.805, 9.561, 23.262], [6.271, 2.566, 21.876], [1.026, 9.564, 21.88], [6.225, 4.106, 18.13], [10.16, 4.225, 19.81], [5.951, 4.31, 23.694], [4.87, 4.174, 19.81], [8.799, 2.569, 21.682], [4.803, 6.062, 23.27], [2.137, 0.815, 22.163], [3.55, 2.571, 21.684], [9.232, 6.089, 19.525], [7.392, 7.813, 22.164], [3.832, 2.452, 19.57], [1.022, 6.063, 21.873], [10.183, 0.888, 19.752], [4.617, 4.444, 16.779], [7.722, 7.795, 20.064], [1.226, 4.184, 18.263], [8.758, 4.321, 23.64], [3.554, 9.561, 21.678], [1.02, 2.564, 21.873], [10.355, 2.652, 17.82], [4.042, 1.972, 15.224], [2.361, 0.747, 20.063], [2.439, 7.812, 20.02], [1.144, 0.746, 18.324], [6.448, 3.502, 13.482], [10.053, 9.563, 23.269], [4.009, 6.082, 19.614], [0.702, 7.811, 23.69], [0.696, 0.815, 23.692], [4.802, 2.564, 23.269], [2.42, 4.44, 19.898], [0.701, 4.311, 23.69], [7.639, 4.218, 19.759], [3.51, 7.814, 23.632], [3.784, 9.507, 19.561], [10.052, 2.564, 23.267], [6.482, 7.901, 18.426], [5.28, 2.358, 18.1], [6.377, 0.648, 18.262], [6.276, 9.562, 21.87], [8.8, 6.066, 21.682], [5.118, 4.512, 12.317], [2.502, 9.706, 17.985], [5.989, 1.927, 14.498], [4.268, 5.1, 14.302], [5.771, 6.022, 18.565], [1.73, 3.715, 13.82], [5.015, 7.902, 19.929], [3.128, 3.701, 15.186], [5.246, 0.367, 13.481], [9.514, 9.504, 10.692], [3.344, 7.61, 14.976], [9.319, 7.713, 13.78], [4.226, 10.258, 15.687], [0.995, 7.738, 16.27], [4.832, 8.709, 12.154], [4.967, 1.729, 10.506], [3.248, 6.769, 17.818], [8.488, 6.62, 15.008], [4.32, 6.28, 16.077], [9.199, 2.192, 16.142], [0.36, 6.012, 18.239], [0.645, 1.312, 13.674]]}, "structure_after_r2SCAN": {"cell_angstrom": [10.5, 10.5, 29.0], "elements": "Si Si O O Si O O Si O Si Si Si O O O O Si Si O O O O Si O O O O O Si O Si O O O O O Si O Si O Si O O O O O O O O O Si O Si Si Si Si O Si O O O O O Si Si O O O O O O Si O O O O O O Hf O O O O O Hf O O Hf O Hf O O Hf O O O Hf Hf O Hf Hf O O Hf O O O O Hf Hf O Hf Hf Hf O O O O Hf O O O O O O O Hf O Hf Hf O O Hf O O O O Hf Hf Hf O Hf O O Sn O Sn O O O O Sn O Mg O Mg Sn O O O O O Sn Sn O O", "tags": "1001111011100101110100101010010110101001110001111110100011100001001110101122122121122222211111211212222112122221212111122211111121222121212111221111111111111111111111", "positions_angstrom": [[0.198, 2.973, 13.331], [10.06, 7.42, 6.405], [2.42, 7.739, 7.543], [3.864, 8.025, 9.787], [0.346, 0.168, 14.493], [0.711, 3.562, 9.54], [6.402, 4.673, 10.724], [6.4, 3.985, 6.951], [6.052, 6.899, 15.914], [3.567, 2.297, 10.87], [6.446, 1.187, 10.072], [7.18, 6.887, 6.098], [9.618, 8.591, 7.456], [6.434, 10.401, 11.092], [2.889, 2.609, 8.467], [0.809, 9.671, 10.178], [10.404, 4.359, 10.675], [7.55, 3.995, 9.793], [6.654, 5.325, 6.008], [9.923, 7.9, 11.817], [2.307, 5.9, 5.747], [6.117, 7.909, 5.368], [8.331, -0.003, 13.338], [0.992, 3.598, 6.941], [3.803, 3.866, 10.226], [8.722, 7.001, 5.539], [7.371, 4.404, 16.24], [6.251, 1.048, 8.515], [8.091, 9.01, 7.821], [7.759, 1.198, 14.389], [3.432, 8.661, 8.393], [2.369, 1.272, 10.582], [4.884, 9.259, 17.486], [0.709, 1.144, 8.388], [8.943, 4.744, 10.142], [4.889, 4.062, 7.52], [0.837, 7.142, 11.914], [2.571, 5.163, 8.222], [4.986, 8.916, 5.993], [0.942, 7.151, 13.632], [1.646, 0.236, 9.42], [2.271, 7.857, 11.728], [0.806, 8.001, 5.5], [0.138, 6.085, 7.165], [6.625, 2.439, 6.37], [3.788, 2.811, 12.441], [7.541, 2.392, 10.22], [8.906, 0.386, 11.964], [10.121, 3.337, 11.901], [9.556, 9.686, 14.199], [3.799, 7.542, 11.294], [2.778, 10.134, 8.386], [1.729, 8.07, 14.707], [1.266, 2.675, 8.276], [3.678, 4.028, 8.587], [6.469, 0.862, 6.89], [7.183, 9.304, 13.293], [7.538, 6.019, 15.94], [7.967, 6.564, 17.462], [7.447, 4.266, 8.15], [7.717, 10.283, 6.834], [4.834, 8.659, 7.599], [3.55, 8.438, 5.306], [5.847, 9.633, 12.357], [1.484, 5.181, 6.996], [7.299, 7.582, 7.584], [0.726, 5.672, 11.234], [8.071, 9.477, 9.331], [1.704, 9.743, 14.463], [5.354, 0.035, 5.965], [4.104, 6.028, 11.585], [2.321, 7.546, 5.928], [1.701, 4.484, 16.215], [7.529, 2.046, 17.375], [3.209, 4.188, 23.286], [5.654, 7.682, 23.334], [7.341, 0.777, 19.657], [5.974, 5.931, 21.522], [7.091, 0.683, 21.802], [9.655, 3.422, 14.509], [3.253, 5.927, 21.326], [-0.023, 9.375, 17.934], [4.687, 0.482, 19.471], [8.508, 9.43, 21.325], [7.092, 4.182, 21.808], [8.462, 7.683, 23.282], [3.208, 0.683, 23.277], [1.842, 7.68, 21.803], [5.649, 0.678, 23.327], [8.698, 2.482, 19.231], [5.629, 0.431, 15.814], [-0.026, 0.833, 15.932], [8.906, 9.388, 19.262], [2.119, 2.325, 17.848], [8.456, 0.685, 23.278], [7.516, 9.421, 17.795], [0.932, 7.575, 17.967], [9.756, 5.93, 22.911], [9.943, 7.616, 19.532], [1.843, 4.182, 21.808], [4.507, 9.428, 22.905], [5.973, 2.433, 21.519], [0.728, 9.431, 21.524], [5.955, 3.906, 17.763], [9.897, 4.108, 19.554], [5.653, 4.178, 23.337], [4.614, 4.008, 19.43], [8.501, 2.436, 21.325], [4.505, 5.929, 22.913], [1.839, 0.682, 21.806], [3.252, 2.438, 21.327], [8.903, 5.906, 19.228], [7.094, 7.68, 21.807], [3.566, 2.282, 19.24], [0.724, 5.93, 21.516], [9.879, 0.794, 19.374], [4.443, 4.253, 16.382], [7.438, 7.643, 19.709], [0.943, 4.075, 17.959], [8.46, 4.188, 23.283], [3.256, 9.428, 21.321], [0.722, 2.431, 21.516], [9.998, 2.635, 17.515], [3.546, 1.69, 15.046], [2.092, 0.539, 19.663], [2.162, 7.758, 19.62], [0.807, 0.739, 17.935], [6.094, 3.48, 13.599], [9.755, 9.43, 22.912], [3.771, 5.915, 19.295], [0.404, 7.678, 23.333], [0.398, 0.682, 23.335], [4.504, 2.431, 22.912], [2.154, 4.399, 19.56], [0.403, 4.178, 23.334], [7.355, 4.132, 19.403], [3.212, 7.681, 23.276], [3.505, 9.378, 19.191], [9.754, 2.431, 22.91], [6.246, 7.732, 18.069], [4.98, 2.16, 17.761], [6.137, 0.489, 17.964], [5.978, 9.429, 21.514], [8.502, 5.933, 21.325], [5.01, 4.431, 12.112], [2.49, 9.99, 17.293], [5.496, 1.734, 14.188], [3.807, 5.267, 14.109], [5.473, 5.862, 18.144], [1.566, 3.747, 13.516], [4.751, 7.781, 19.547], [2.891, 3.622, 14.924], [4.884, 0.085, 13.298], [9.472, 9.538, 10.611], [3.393, 8.093, 15.051], [9.252, 7.701, 13.642], [3.768, 10.136, 15.719], [0.894, 7.803, 16.005], [4.939, 8.35, 12.141], [5.0, 1.716, 10.544], [2.982, 6.626, 17.492], [8.411, 6.467, 14.738], [4.15, 6.192, 15.838], [8.794, 2.353, 15.826], [-0.024, 5.861, 17.839], [0.504, 1.364, 13.471]]}, "run_times": ["melt and quench of 2 cells with the learned potential PET-MAD, 64 runs (166 atoms): 2,126 to 6,181 s each on 4 vCPUs (AMD EPYC, Intel Xeon).", "r²SCAN relaxation, 127 runs (166 atoms): 137 to 1,280 s each on 16 vCPUs (AMD EPYC, Intel Xeon).", "HSE06 single point, 4 runs (166 atoms): 487 to 764 s each on 16 vCPUs (AMD EPYC, Intel Xeon)."]}